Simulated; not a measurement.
{"formula": "YZr2N3", "space_group": "P-3m1", "property": "relaxed structure and formation energy", "method": {"name": "r²SCAN", "program": "dft", "known_error": "On compounds other than oxides and halides in our tests, it missed measured formation enthalpies by 0.06 eV per atom and volumes by 1.6% on average. Its competing phases and elements may have used any of our builds. Put on one zero, their energies agreed within 0.13 meV per atom in nine of ten, but about one magnetic run in fifty ended in another state."}, "notes": ["A learned potential took the relaxation's first steps, and DFT finished it. No distortion of lower symmetry was looked for, except any that an order of spins or orbitals brings, so the crystal may be unstable against one.", "The hull is built from a list of measured and predicted phases of these elements, in the same method. Most of those were relaxed by a learned potential and then loosely by DFT, which in a few left the potential's cell as it was.", "In our tests the cohesive energies of 22 transition metals missed by 0.4 eV per atom on average, and a compound carries its elements' errors in proportion.", "The states at the Fermi level are averaged over about 0.1 eV.", "A label such as N1 counts that element's sites, in the structure's order.", "The formation energy is relative to hcp Y (ferromagnetic in r²SCAN, unlike the real metal; the moments lower that metal by about 40 meV per Y atom), ω-Zr (lower in r²SCAN than its usual form) and N₂ molecules.", "Our list of phases has no other structure of this formula, so none was compared."], "structure": {"cell": {"a": 3.297, "c": 8.135}, "sites": [["Y", "1a", 0, 0, 0], ["Zr", "2d", "1/3", "2/3", 0.3393], ["N", "1b", 0, 0, 0.5], ["N", "2d", "1/3", "2/3", 0.8187]], "relaxed_in": "r²SCAN", "before_relaxation": {"source": "a calculated one from the Open Quantum Materials Database", "space_group": "P-3m1", "cell": {"a": 3.308, "c": 8.143}, "sites": [["Y", "1a", 0, 0, 0], ["Zr", "2d", "1/3", "2/3", 0.3391], ["N", "1b", 0, 0, 0.5], ["N", "2d", "1/3", "2/3", 0.8195]]}}, "values": {"formation_energy_eV_per_atom": -1.958, "energy_above_hull_meV_per_atom": 9, "cohesive_energy_eV_per_atom": 6.94, "band_gap_eV": 0.0, "states_at_fermi_level_per_eV_per_atom": 0.26, "unenhanced_sommerfeld_coefficient_mJ_per_K2_per_mol_of_atoms": 0.61, "density_g_per_cm3": 6.79, "volume_Å3_per_atom": 12.77, "magnetic_order": "none", "dimensions_of_bonding": 3, "is_polar": false, "nearest_neighbours_Å": {"Zr–N": 2.3, "Y–N": 2.41}, "neighbours": {"Y": "6 N at 2.41 Å, 6 Y at 3.30 Å and 6 Zr at 3.35 Å [YN₆ octahedron, angles 86 to 94°]", "Zr": "6 N (3 at 2.30 and 3 at 2.31 Å), 9 Zr (3 at 3.23 and 6 at 3.30 Å) and 3 Y at 3.35 Å [ZrN₆ octahedron]", "N1": "6 Zr at 2.31 Å", "N2": "3 Zr at 2.30 Å and 3 Y at 2.41 Å"}, "lowest_mixture_of_other_formulas": [{"formula": "YZrN2", "space_group": "R-3m", "share_of_atoms": 0.667, "formation_energy_eV_per_atom": -1.974, "structure_is_from": "Alexandria"}, {"formula": "ZrN", "space_group": "P6_3/mmc", "share_of_atoms": 0.333, "formation_energy_eV_per_atom": -1.953, "structure_is_from": "our own calculations"}], "energy_above_that_mixture_meV_per_atom": 9}, "notes_on_the_results": {"notes": ["Through its 6 N, Y shares edges with 6 Y and 6 Zr, and corners with 6 Zr. Through its 6 N, Zr shares edges with 3 Y and 9 Zr, and corners with 3 Y and 3 Zr (Zr–N–Zr 180°).", "The ZrN in the mixture lies 16 meV per atom below a measured form, which is in space group Fm-3m (COD 1538058).", "No lower state came from starting with parallel spins."]}, "run_times": {"relaxation_and_ground_state": ["The learned potential PET-MAD, first guess at the structure, which DFT may not use (6 atoms): 10 s on 4 vCPUs (Intel Xeon).", "r²SCAN single point, 5 runs (6 atoms): from 6 s (540 k-points, light settings) to 12 s (1,125 k-points) on 4 vCPUs (AMD EPYC), summing to 44 s.", "r²SCAN relaxation (6 atoms, 605 k-points, 5 steps): 12 s on 4 vCPUs (AMD EPYC).", "r²SCAN single point with band energies (6 atoms, 576 k-points, bands at 323 k-points): 13 s on 4 vCPUs (AMD EPYC).", "Together these used 5.3 vCPU-minutes."]}}